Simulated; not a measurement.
{"formula": "LiAg2(BF4)F2", "space_group": "P1", "property": "band gap", "method": {"name": "HSE06, without phonons or spin–orbit coupling, but for the values that name the coupling", "program": "dft", "known_error": "In our tests on 80 compounds of Cu or Ag, HSE06 missed the measured gap by 0.35 eV on average, and was usually too narrow."}, "caution": "The crystal's structure or ground state is in some doubt; see the notes after the results.", "structure": {"cell": {"a": 4.406, "b": 4.934, "c": 6.003, "alpha": 78.6, "beta": 82.99, "gamma": 87.92}, "sites": [["Li", "1a", 0, 0, 0], ["Ag", "1a", 0.3687, 0.9288, 0.5041], ["Ag", "1a", 0.8761, 0.5114, 0.5435], ["B", "1a", 0.4643, 0.4665, 0.0605], ["F", "1a", -0.0536, 0.0748, 0.6964], ["F", "1a", 0.3433, 0.2361, 0.0018], ["F", "1a", 0.33, 0.7101, 0.9512], ["F", "1a", 0.404, 0.4466, 0.3005], ["F", "1a", 0.778, 0.4705, 0.9962], ["F", "1a", 0.8218, 0.8952, 0.2942]], "relaxed_in": "r²SCAN", "starting_structure": "a calculated one from the Alexandria database"}, "values": {"band_gap_eV": 3.59, "gap_type": "direct", "valence_top_at": "Γ", "conduction_bottom_at": "Γ", "least_direct_gap_eV": 3.59, "band_gap_with_spin_orbit_eV": 3.55}, "ground_state": {"method": "r²SCAN", "program": "dft", "energy_above_hull_meV_per_atom": 55, "band_gap_eV": 2.2, "magnetic_order": "none"}, "notes_on_the_results": {"notes": ["The gap with spin–orbit coupling is HSE06's, less the 0.04 eV that the coupling takes from the gap in r²SCAN on this structure.", "The remaining notes are on the crystal's structure and ground state.", "The crystal's relaxation moved far from the starting structure."]}, "run_times": {"this_property": ["HSE06 single point with band energies (10 atoms, 75 k-points, bands at 7 k-points): 26 s on 16 vCPUs (Intel Xeon).", "r²SCAN+SOC single point with band energies (10 atoms, 75 k-points, with a search for the band edges over many further k-points): 19 s on 16 vCPUs (Intel Xeon).", "Together these used 12 vCPU-minutes.", "Of these, the runs added for a study of the band edges with spin–orbit coupling (methods run: r²SCAN+SOC) used 5.1 vCPU-minutes.", "A calculation may also rest on runs that weren't added for it."]}}